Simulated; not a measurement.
{"formula": "YCuO2", "space_group": "P6_3/mmc", "property": "barrier to an ion's migration", "of": {"ion": "Cu", "charge": 1, "mechanism": "interstitial", "path": "the easiest"}, "method": {"name": "HSE06 in a supercell, on paths from nudged elastic bands in the learned potential PET-MAD", "program": "The DFT code, with UPET 0.3.1 and ASE 3.30 for the paths", "known_error": "In our tests on 21 barriers of charged defects in insulators, nearly all of them vacancies, HSE06 missed the measured one by 0.16 eV on average and was too low in 17, where r²SCAN missed by 0.13 eV."}, "notes": ["The barrier is the least energy, above the lowest form of one isolated interstitial, at which the hops that were found join into an endless path. The energy to make the interstitial, its binding to other defects, and zero-point motion are left out.", "The supercell has 72 atoms and repeats every 10.6 Å, with the crystal's lattice held. The interstitial is made by adding Cu⁺, against a uniform background charge, so no polaron goes with it. The lattice is r²SCAN's, and HSE06's own could give another barrier. The potential has no notion of charge, so its own energies may be those of another charge.", "The potential's own figures, the hops' lengths and the size corrections come from structures that the learned potential PET-MAD relaxed and DFT didn't. The potential was trained on r²SCAN, and has no notion of charge.", "Each energy has its own size correction, for the strain between the defect and its periodic copies, which the potential finds in a cell of 216 atoms.", "HSE06 samples the supercell's whole zone with one special k-point.", "The limiting hop is that of DFT's path, and needn't be the one that sets the potential's own barrier.", "The search follows a limited number of forms and hops, and can miss a lower path.", "Fixed settings of the search for hops, unless a run says otherwise: BFGS relaxes the defect's forms to 0.015 eV/Å or for 150 steps, whichever comes first. Each hop is first relaxed halfway along, in up to 5 of the roomiest ways past the atoms in between. Only hops that may bear on a barrier, and a few more, get a band, by one of those ways. Another way gets one only if its middle lies below that band's top, so a lower way can be missed. A band starts with 5 to 9 images between its ends, and has springs of 1 eV/Å² and the improved tangent. FIRE moves it to 0.3 eV/Å or for 25 steps, and then, with its top image climbing and looser limits for the others, to 0.04 eV/Å or for 80 steps. A band that passes a resting place is split there. A top image that hasn't settled is then moved on its own, by BFGS. A hop is given up if its ends relax to other places, if over 0.12 eV/Å is left on its top image, or if an atom jumps over 2.2 Å between images. In a larger cell BFGS relaxes each form and saddle to 0.01 eV/Å or for 110 steps, with a saddle kept from moving along its unstable mode, or along its band if none is found. It counts as lost there if its fastest atom's distance to one of its 4 nearest neighbours changes by over 0.3 Å. Any band still running 120 minutes into the search is stopped, and so is any relaxation at 180 minutes.", "Fixed settings of the denser bands in PET-MAD: up to 12 hops that still have no saddle, and may decide the easiest path or the barrier that was asked for, get such bands from two starts, and keep the lower. Those have 7 to 35 images between their ends, whatever number the run has set, and springs of 5 eV/Å². FIRE moves them whole for up to 250 steps, and only then do their top images climb, by BFGS. They are given up 220 minutes into the search, and in this potential the search's other two limits on time are 180 minutes longer than usual.", "Fixed settings of DFT's correction of a hop: it takes up to 10 quasi-Newton steps, which start from the potential's force constants and move no atom over 0.2 Å. They end once the next is predicted to change the energy by under 0.02 eV, or 0.06 after the last that is allowed, and that change is added. A saddle whose first forces reach 0.15 eV/Å (rms) is also tested by a step off it, if any step is left. HSE06 takes its own such steps after the semilocal functional's, from that one's geometry and force constants wherever it has settled the cell.", "The remaining notes are on the crystal's structure and ground state.", "r²SCAN binds monovalent Cu in oxides too weakly against divalent Cu and the metal, by about 0.1 eV for each Cu atom in our test against measurement. So it makes Cu₂O unstable against CuO and Cu, though the real one is stable.", "r²SCAN puts Cu's and Ag's filled d levels too high, so such a compound's gap is typically 0.8 to 1.5 eV too narrow, and can close."], "values": {"barrier_eV": 0.42, "path_crosses_the_crystal": "in the ab plane", "hops_calculated_in_DFT": [{"between": "form A and form B", "atoms_move_by_Å": [1.14, 1.1], "saddle_above_the_lowest_form_eV": 0.41}, {"between": "form A and form A", "atoms_move_by_Å": [2.21, 2.2], "saddle_above_the_lowest_form_eV": 0.42}, {"between": "form A and form A", "atoms_move_by_Å": [2.2, 2.2], "saddle_above_the_lowest_form_eV": 0.42}, {"between": "form B and form B", "only_turns_in_place": true, "atoms_move_by_Å": [1.2, 1.19], "saddle_above_the_lowest_form_eV": 0.44}, {"between": "form A and form C", "length_Å": 1.94, "saddle_above_the_lowest_form_eV": 0.55}], "energy_above_the_lowest_form_eV": {"form A": 0.0, "form C": 0.55}, "neighbours_of_the_ion_that_moves_farthest": {"at_the_limiting_saddle": "2 O at 2.07 Å and 3 Cu at 2.36 to 2.71 Å", "nearest_other_atom_there": "O at 3.00 Å", "nearest_O_there_had_they_not_moved": "2.19 Å"}, "size_correction_in_the_barrier_eV": 0.04, "by_the_learned_potential_alone": {"barrier_eV": 0.42, "energies_along_the_limiting_hop_without_size_correction_eV": [0.0, 0.2, 0.28, 0.39, 0.34, 0.13, 0.0], "limiting_hop_bows_by_Å": 0.5}}, "structure": {"cell": {"a": 3.533, "c": 11.329}, "sites": [["Y", "2a", 0, 0, 0], ["Cu", "2c", "1/3", "2/3", 0.25], ["O", "4f", "1/3", "2/3", 0.0904]], "relaxed_in": "r²SCAN", "starting_structure": "a calculated one from the Materials Project"}, "ground_state": {"method": "r²SCAN", "program": "dft", "energy_above_hull_meV_per_atom": 20, "magnetic_order": "none"}, "notes_on_the_results": {"notes": ["As the potential relaxes it, without DFT, the interstitial can rest in several forms. Form A is at (0.67, 0.33, 0.17), with 3 O at 2.18 Å, 3 Y at 2.97 Å and 3 Cu at 2.37 Å. Form B, which is 0.32 eV higher, is a pair of Cu atoms 2.37 Å apart, in place of one on a site of Cu. Form C, which is 0.42 eV higher, is at (0.00, 0.00, 0.20), with 3 O at 2.21 to 2.39 Å, 1 Y at 2.69 Å and 3 Cu at 2.31 Å.", "For the interstitial, DFT's energy is that of a structure which the potential relaxed and DFT didn't, since DFT's forces on it were already small.", "For comparison, r²SCAN by the DFT code puts the limiting saddle 0.34 eV above the same form of the interstitial, with the same correction for the cell's size, where HSE06 has 0.42. r²SCAN's forces were already small for the interstitial, which it left as the potential had relaxed it.", "On the interstitial as the potential had relaxed it, HSE06 found forces of 0.08 eV/Å (rms), for which the change from relaxing, under 0.02 eV, was only estimated. On the saddle as r²SCAN had relaxed it, HSE06 found forces of 0.14 eV/Å (rms), and took 1 step, which moved atoms by up to 0.17 Å.", "Of 40 candidate hops, the potential has a finished band for 25. The search dropped 14 of the 40 beforehand, for lying over about 5 eV halfway or for sliding to another resting place. With no correction for the cell's size, it has the limiting hop's top at 0.39 eV. The lowest hops that this calculation left to the potential are one from form A to form A, of 1.72 Å along c, with its top at 0.27 eV; one from form B to form C, in which 2 atoms move together, by 1.27 and 1.08 Å, at 0.42 eV; one from form A to form A, of 4.43 Å along ⟨1 −1 1⟩, at 4.75 eV. Those with no finished band include one from form A to form B, in which 2 atoms move, by 4.96 and 1.10 Å, whose roughly relaxed middle lies at 0.96 eV (though its saddle is probably over 4.76).", "HSE06's barrier was sought only for the easiest path. In the semilocal functional, the easiest path takes 0.34 eV, and joining hops into one network in all three directions takes 3.96 eV, by a calculation that rests partly on structures which only the potential relaxed.", "In the supercell the potential has 0.40 eV for the saddle that limits its own easiest path, and on the same structures, with no atom moved, a second potential, PET-OMat, has 0.33 eV."]}, "run_times": {"this_property": ["HSE06 single point, 14 runs: from 10 s (8 atoms, 50 k-points) to 2.2 min (73 atoms, 1 k-point, charged cell) on 16 vCPUs (Intel Xeon), summing to 19 min.", "r²SCAN single point, 12 runs: from 3 s (8 atoms, 50 k-points) to 36 s (73 atoms, 1 k-point, charged cell) on 4 vCPUs (Intel Xeon), summing to 5.8 min.", "The learned potential PET-MAD, relaxations and nudged elastic bands for an interstitial's hops, then single points of the smaller cell in PET-OMat (73 atoms, at least 25 paths, minima and saddles relaxed again with 217 atoms): 2.1 h on 16 vCPUs (AMD EPYC).", "The learned potential PET-MAD, finite-difference Hessian to precondition DFT's steps, 7 runs (73 atoms): 42 to 79 s each on 4 vCPUs, summing to 7.5 min.", "Together these used 40 vCPU-hours."]}}